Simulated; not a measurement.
{"formula": "Ba3Mg4Ga4", "space_group": "Immm", "property": "Bader charges", "method": {"name": "r²SCAN, with Bader's analysis of the density", "program": "our DFT code", "known_error": "In our tests on over 100 crystals, our DFT code's and VASP's mean charges of an element differed by 0.01 e in the median, and by about 0.3 e at most, in perchlorates, where our DFT code's match a calculation with all the electrons."}, "notes": ["Sites are numbered by element in the order of the structure's list, and are given only where an element's atoms differ by 0.05 e or more.", "A Bader charge is not an oxidation state: in a salt it's usually smaller, and in an alloy it also counts how the atoms share the space.", "Our own script averages the atoms' charges, and gives any maximum of the density on a bond between two like atoms of a non-metal or metalloid to those atoms.", "Electrons between the atoms, as in an electride, count as an atom's unless the density has a maximum there."], "values": {"mean_charges_e": {"Ba": 1.1, "Mg": 1.21, "Ga": -2.04}, "charges_of_unlike_sites_e": {"Ba1": 1.18, "Ba2": 1.06, "Ga1": -1.5, "Ga2": -2.57}, "mean_basin_volumes_Å3": {"Ba": 29.9, "Mg": 11.3, "Ga": 43.9}}, "structure": {"cell": {"a": 4.92, "b": 7.755, "c": 16.284}, "sites": [["Ba", "2a", 0, 0, 0], ["Ba", "4j", 0.5, 0, 0.3692], ["Mg", "8l", 0, 0.307, 0.3292], ["Ga", "4h", 0, 0.1631, 0.5], ["Ga", "4i", 0, 0, 0.2163]], "relaxed_in": "r²SCAN", "starting_structure": "a calculated one from the Alexandria database"}, "ground_state": {"method": "r²SCAN", "program": "our DFT code", "energy_above_hull_meV_per_atom": 70, "magnetic_order": "none"}, "run_times": {"this_property": ["Our DFT code, r²SCAN single point with Bader charges (11 atoms, 320 k-points): 16 s on 16 vCPUs (AMD EPYC)."]}}